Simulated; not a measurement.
{"step": "SiF* → F* + Si*", "face": "Mo₅Si₃(110)", "about": "Part of a network of reactions for the thermal atomic layer deposition of Mo5Si3 on itself. The slab was cut from the crystal at rev-vdW-DF2's lattice (a = 9.661, c = 4.905 Å), and is 6.8 Å thick, with its lowest 39% of atoms held and Si outermost. In rev-vdW-DF2 it had the lowest surface energy of 18 endings of 3 low-index faces that aren't polar, each in its smallest cell, at chemical potentials midway between those of the film's equilibria with its two neighbouring solids. In rev-vdW-DF2's tests of this slab with Cl, CO and an adatom, a finer k-mesh than the energies' moved an energy of adsorption by up to 0.01 eV (0.7%), a wider cell (where the site was the same) by 0.010 eV (0.5%), and more held layers by 0.11 eV (5.8%), where the percentages are of those energies' mean size.", "method": "Plane-wave PAW DFT in our DFT code. rev-vdW-DF2 made the structures and vibrations, from starts that learned potentials proposed, and r²SCAN+rVV10, optB88-vdW and RPBE are single points on those structures. optB88-vdW is close kin to rev-vdW-DF2, so their agreement shows little, and RPBE has no dispersion, so it binds large fragments too weakly. A star marks what is adsorbed. Each fragment is alone in its cell on a clean face, where a film that grows is crowded and rough. Energies are electronic, with no zero-point energy unless they say so. The slab is Mo30Si24, with its lowest 21 atoms held, in a cell of 1.01 nm² by 22.5 Å, with a dipole correction. Its k-mesh is 2×2 shifted for structures and 3×3 for energies, which are extrapolated from a Gaussian smearing of 0.2 eV. Each energy had a search for lower electronic states. rev-vdW-DF2's also tested for a magnet, and the other methods have spin only where it found one. Wavenumbers are with the slab held still, so by the reduced mass the stretch of a bond to one of its atoms is too low, by up to about half where that atom is much the lighter. Reactants and products are each at their lowest found, and apart, from runs that aren't among those timed here. Atoms count as bonded within 1.22 times the sum of their covalent radii plus 0.1 Å, and hollows of different stacking aren't told apart.", "search": "The learned potential PET-MAD began 18 scans and 40 guesses with the bonds half made, and refined the lowest, which it also tried at 24 other places. Another learned potential climbed from 32 copies of the lowest tops. DFT tried 3 of the lowest paths, and a lower one may exist. Moves between sites and conformers are taken to be faster than the step. One calculator jumped between all these structures, which is the likely cause of any warning on its trajectory's energy.", "known_errors": ["Against 15 barriers of small molecules on Ru, Rh, Ir and NiAl, derived from measurements (three are those of functionals that match molecular beams, one of them RPBE), the mean absolute error was 0.41 eV (46% of the mean size) in rev-vdW-DF2, 0.50 (55%) in r²SCAN+rVV10, 0.35 (39%) in optB88-vdW and 0.16 (18%) in RPBE. On average rev-vdW-DF2 put the 7 from the gas 0.56 eV (77%) too low, the 5 splittings on the surface 0.29 eV (31%) too low and the 3 recombinations 0.28 eV (22%) too high. In rev-vdW-DF2, 29 differences between them of over 0.2 eV (0.87 on average) were 58% off, and 86% had the right sign. So rev-vdW-DF2 missed our pass mark (0.2 eV and 25%, with differences under 50% off and 85% right in sign). RPBE met it. Trends between faces are barely tested. No measured case had a halogen, a precursor or a large ligand, or was on Mo or a silicide.", "A random 162 steps were searched again on PET-MAD alone, about three times as hard and from another seed. In rev-vdW-DF2 its top was over 0.1 eV lower (about 14% of a typical barrier) in 24, and that much higher in 11. Only 10 of the lower ones were converged saddles that lead to the products, and those were at most 0.5 eV lower.", "As a test of the program alone, VASP made r²SCAN+rVV10 single points on the same structures for 1099 steps of smaller fragments without spin. Its barriers differed from our DFT code's by a mean 0.004 eV (0.6% of their mean size), and by at most 0.03."], "outcome": "The top is a saddle that was converged on DFT's forces, with a negative curvature along its mode. DFT relaxations from its two sides gave the structures before and after it. Those could stop at 0.05 eV/Å, so either may be a shelf and no true minimum.", "top_above_the_reactants_eV": {"rev-vdW-DF2": 1.09, "r²SCAN+rVV10": 1.3, "optB88-vdW": 1.07, "RPBE": 1.28, "range": "0.23 eV, 19% of their mean size (0.23 eV without RPBE)"}, "reaction_energy_eV": {"rev-vdW-DF2": 0.5, "r²SCAN+rVV10": 0.5, "optB88-vdW": 0.55, "RPBE": 0.45, "range": "0.10 eV, 20% of their mean size (0.05 eV without RPBE)", "signs": "agree"}, "rates": {"about": "By transition-state theory, at kT/h over the highest in free energy of the top and the two sides, with no tunnelling, diffusion or count of equivalent paths. Where two fragments meet, a constant is per site, and is to be multiplied by both coverages. The adsorbate's atoms vibrate harmonically on a rigid slab, with imaginary modes and those under 50 cm⁻¹ raised to that, which understates the entropy of what is loosely bound.", "°C": [200, 300, 400], "forward": {"rev-vdW-DF2_zero_point_change_to_the_top_eV": -0.04, "rev-vdW-DF2_prefactor_over_the_top_at_300_°C_per_s": "2.1e+12", "log10_rate_constant_per_s": {"rev-vdW-DF2": [1.1, 3.1, 4.5], "r²SCAN+rVV10": [-1.2, 1.2, 2.9], "optB88-vdW": [1.3, 3.2, 4.6], "RPBE": [-1.0, 1.4, 3.0], "range": [2.5, 2.0, 1.7], "range_without_RPBE": [2.5, 2.0, 1.7]}}, "backward": {"rev-vdW-DF2_zero_point_change_to_the_top_eV": -0.02, "rev-vdW-DF2_prefactor_over_the_top_at_300_°C_per_s": "3.4e+12", "log10_rate_constant_per_s": {"rev-vdW-DF2": [6.4, 7.5, 8.2], "r²SCAN+rVV10": [4.2, 5.7, 6.7], "optB88-vdW": [7.2, 8.1, 8.8], "RPBE": [3.8, 5.4, 6.5], "range": [3.4, 2.7, 2.3], "range_without_RPBE": [3.0, 2.4, 2.1]}}}, "in_rev-vdW-DF2": {"apart": {"SiF*": "Si to 2 Mo and 1 Si", "F*": "F to 1 Si", "Si*": "Si to 3 Mo and 3 Si"}, "along_the_path": {"before": {"eV_against_the_top_on_the_structures_mesh": -1.05, "parting_F1–Si2_Å": 1.61, "bonded": "Si to 2 Mo and 1 Si"}, "top": {"eV_against_the_top_on_the_structures_mesh": 0.0, "parting_F1–Si2_Å": 2.04, "bonded": "F to 1 Si; Si to 2 Mo and 1 Si"}, "after": {"eV_against_the_top_on_the_structures_mesh": -0.11, "parting_F1–Si2_Å": 3.18, "bonded": "F to 1 Si; Si to 2 Mo and 1 Si"}}, "at_the_top": {"bonds_to_the_slab_Å": {"F1–Si(s)": [1.81], "Si2–Mo(s)": [2.48, 2.48], "Si2–Si(s)": [2.9]}, "own_bonds_Å": {"F1–Si2": 2.04}, "bader_charge_e": -0.6, "bader_charges_e": {"F1": -0.91, "Si2": 0.31}, "work_function_eV": {"clean": 4.92, "with_it": 4.97}, "d_band_centre_of_the_bonded_atoms_when_clean_eV": -0.32, "largest_move_of_a_slab_atom_Å": 0.16, "wavenumbers_cm-1": "32 145 151 229 273 376", "structure_Å": "F1 0.00 0.00 1.03; Si2 -1.50 1.39 1.06; Si(s) 0.15 -0.14 -0.77; Mo(s) -0.76 2.66 -0.93; Mo(s) -2.71 0.56 -0.93"}}, "doubts": ["Some of these results are doubtful; see the notes after them."], "notes_on_the_results": {"doubts": ["On a rigid slab the saddle has no imaginary mode, so its lowest one is left out of the rates."]}, "run_times": ["a search for a fragment's poses with the learned potential PET-MAD (56 atoms): 138 s on 16 vCPUs (Intel Xeon).", "a search for a step's saddles with the learned potential PET-MAD (56 atoms): 952 s on 16 vCPUs (Intel Xeon).", "rev-vdW-DF2 search for a saddle and its ends in our DFT code, with the learned potential PET-MAD choosing the steps, 2 runs (56 atoms): 536 to 618 s each on 16 vCPUs (AMD EPYC, Intel Xeon).", "rev-vdW-DF2 relaxation of a slab in our DFT code (54 atoms): 20 s on 16 vCPUs (AMD EPYC).", "rev-vdW-DF2 single point on a slab in our DFT code, with a search for lower electronic states, 3 runs (54 to 56 atoms): 14 to 274 s each on 16 vCPUs (AMD EPYC, Intel Xeon).", "r²SCAN+rVV10 single point on a slab in our DFT code, with a search for lower electronic states, 2 runs (54 to 56 atoms): 105 to 152 s each on 16 vCPUs (Intel Xeon).", "optB88-vdW single point on a slab in our DFT code, with a search for lower electronic states, 2 runs (54 to 56 atoms): 19 to 37 s each on 16 vCPUs (AMD EPYC).", "RPBE single point on a slab in our DFT code, with a search for lower electronic states, 2 runs (54 to 56 atoms): 16 to 48 s each on 16 vCPUs (AMD EPYC).", "searches for saddles and their ends with a learned potential, and not DFT (56 atoms): 14 s on one shared H100.", "rev-vdW-DF2 force constants of an adsorbate by finite differences in our DFT code (56 atoms): 125 s on 16 vCPUs (Intel Xeon)."]}